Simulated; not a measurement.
{"formula": "Cs3FeCl5", "space_group": "I4/mcm", "property": "magnetic ordering temperature, exchange couplings and magnons", "method": {"name": "r²SCAN+U+rVV10 (U = 2.5 eV on Fe) fit to collinear orders' energies, with a classical Monte Carlo", "program": "The DFT code and UppASD 6.0.2", "known_error": "On oxides and fluorides with a U it was mostly too low, and came within a quarter of the measured ordering temperature for 7 of 9 in our first test but only 1 of 11 in a second, where it gave 0.1 to 2 times the measured one, and it was far too high for a ferromagnetic iodide."}, "notes": ["These values belong to the calculated collinear order, which may well not be the real one, and another order would have others.", "The couplings are from the energies of collinear orders, with the relaxed crystal held. 10 runs were made, in cells of up to 36 atoms. The k-meshes have 8 to 16 points.", "The Curie–Weiss temperature is much rougher than an ordering temperature, and can have the wrong sign where couplings compete.", "With the same couplings, quantum spins S would have mean-field and Curie–Weiss temperatures (S + 1)/S times as large as these classical ones.", "With a U the couplings and magnons may still be too strong. Classical spins order too low, which can hide that in the temperature.", "The remaining notes are on the crystal's structure and ground state.", "In our tests on five chlorides and bromides, the gap in r²SCAN with a U was up to 1.5 eV too narrow.", "r²SCAN+U+rVV10 can choose the wrong magnetic order, or give one to a crystal that really has none."], "caution": "Some of these results are doubtful; see the notes after them.", "values": {"curie_temperature_K": null}, "structure": {"cell": {"a": 9.036, "c": 14.788}, "sites": [["Cs", "4a", 0, 0, 0.25], ["Cs", "8h", 0.1605, 0.6605, 0], ["Fe", "4b", 0, 0.5, 0.25], ["Cl", "4c", 0, 0, 0], ["Cl", "16l", 0.1438, 0.6438, 0.3447]], "relaxed_in": "r²SCAN+U+rVV10 (U = 2.5 eV on Fe)", "starting_structure": "a calculated one from the Alexandria database"}, "ground_state": {"method": "r²SCAN+U+rVV10", "program": "dft", "energy_above_hull_meV_per_atom": 13, "magnetic_order": "ferromagnetic", "kind_of_order_is_decided_in_this_method": false}, "notes_on_the_results": {"notes": ["The fit is too poor for any of the figures below to be given as a value. Such a misfit comes from couplings of more than two spins, from orbitals that are filled differently in different orders, or from longer couplings than could be fitted.", "They are fitted to E = −Σ J e·e over pairs of unit vectors, so a positive J favours parallel spins. There are 3 couplings, out to 9.0 Å, which take in those of longer bonds. Of the couplings, 1 is too small to tell from none, and taken as none. The fit misses the energies by 0.01 meV per spin, where those energies span 0.09 meV per spin. The spins are Fe 4.0 μB, by the orders' net moments.", "The chief couplings in meV, each with the first atom's number of such neighbours: Fe–Fe +0.01 (4 at 6.39 Å), −0.03 (2 at 7.39 Å).", "All of one atom's couplings add up to: Fe −0.04 meV.", "Cooled in UppASD, the model ends in another collinear order, 0.06 meV per spin below this order. In that state the Fe–Fe pairs at 7.39 Å that are parallel in this order have a mean cosine of −1.00.", "In a classical Monte Carlo (UppASD) the cooled state orders at 0.21 K, against 0.35 K in mean field. That state isn't the collinear order that was calculated. The Curie–Weiss temperature is −0.14 K for these classical spins.", "The remaining notes are on the crystal's structure and ground state.", "The magnetic order is undecided, since the lowest states are too close to rank with confidence.", "The gap depends on the order: in r²SCAN+U+rVV10 and on the same k-points, another state, with opposed spins and no net moment, has a gap that is 0.05 eV wider."]}, "run_times": {"this_property": ["r²SCAN+U+rVV10 single point, 2 runs (18 atoms, 16 k-points, spin-polarised): 16 to 38 s each on 4 vCPUs (Intel Xeon).", "r²SCAN+U+rVV10 single point, 8 runs (36 atoms, spin-polarised): from 8 s (8 k-points) to 25 s (15 k-points) on 16 vCPUs, summing to 2.3 min.", "UppASD, classical Heisenberg Monte Carlo temperature scan with the model's ground state (2 spins and 6 couplings per cell, supercells of some thousands of spins): 30 s on 16 vCPUs (AMD EPYC).", "Together these used 48 vCPU-minutes."]}}